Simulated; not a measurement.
{"formula": "Hf2VSe6", "space_group": "C2/m", "property": "relaxed structure and formation energy", "method": {"name": "r²SCAN+rVV10", "program": "dft", "known_error": "On layered crystals in our tests, it missed measured formation enthalpies by 0.08 eV per atom and volumes by 1.9% on average. Its competing phases and elements may have used any of our builds. Put on one zero, their energies agreed within 0.13 meV per atom in nine of ten, but about one magnetic run in fifty ended in another state."}, "notes": ["A learned potential took the relaxation's first steps, and DFT finished it. No distortion of lower symmetry was looked for, except any that an order of spins or orbitals brings, so the crystal may be unstable against one.", "The values with spin–orbit coupling rest on a further run, with no atom moved and the spins started along c. All the others leave it out.", "The hull is built from a list of measured and predicted phases of these elements, in the same method. Most of those were relaxed by a learned potential and then loosely by DFT, which in a few left the potential's cell as it was.", "In our tests the cohesive energies of 22 transition metals missed by 0.4 eV per atom on average, and a compound carries its elements' errors in proportion.", "The states at the Fermi level are averaged over about 0.1 eV.", "A label such as Se1 counts that element's sites, in the structure's order.", "The formation energy is relative to hcp Hf, bcc V and trigonal Se.", "Our list of phases has no other structure of this formula, so none was compared.", "Without a U, r²SCAN+rVV10 can turn an insulating sulfide or selenide with moments into a metal, as r²SCAN did GaV₄S₈ in our tests, though most such metals had no gap in HSE06 either.", "r²SCAN+rVV10 can give a metal moments that are too large, or that the real one lacks, and can choose the wrong order."], "caution": "Some of these results are doubtful; see the notes after them.", "values": {"formation_energy_eV_per_atom": -1.261, "energy_above_hull_meV_per_atom": 57, "cohesive_energy_eV_per_atom": 5.1, "band_gap_eV": 0.0, "states_at_fermi_level_per_eV_per_atom": 0.36, "unenhanced_sommerfeld_coefficient_mJ_per_K2_per_mol_of_atoms": 0.86, "density_g_per_cm3": 6.69, "volume_Å3_per_atom": 24.33, "magnetic_order": "ferromagnetic", "kind_of_order_is_decided_in_this_method": false, "net_moment_μB_per_formula_unit": 1.19, "formation_energy_with_spin_orbit_eV_per_atom": -1.262, "band_gap_with_spin_orbit_eV": 0.0, "states_at_fermi_level_with_spin_orbit_per_eV_per_atom": 0.37, "dimensions_of_bonding": 2, "is_polar": false, "nearest_neighbours_Å": {"V–Se": 2.55, "Hf–Se": 2.61}, "neighbours": {"Hf": "6 Se at 2.61 to 2.69 Å [HfSe₆ octahedron]", "V": "6 Se (4 at 2.55 and 2 at 2.56 Å) [VSe₆ octahedron, angles 86 to 94°]", "Se1": "1 V at 2.56 Å and 2 Hf at 2.64 Å", "Se2": "3 Hf (2 at 2.66 and 1 at 2.69 Å)", "Se3": "2 V at 2.55 Å and 1 Hf at 2.61 Å"}, "shortest_distances_of_other_pairs_Å": {"Hf–V": 3.58, "Hf–Hf": 3.66, "V–V": 3.66}, "lowest_mixture_of_other_formulas": [{"formula": "HfSe2", "space_group": "P-3m1", "share_of_atoms": 0.533, "formation_energy_eV_per_atom": -1.545, "structure_is_from": "the Materials Project"}, {"formula": "V5Se8", "space_group": "C2/m", "share_of_atoms": 0.289, "formation_energy_eV_per_atom": -0.987, "structure_is_from": "the Materials Project"}, {"formula": "HfSe3", "space_group": "P2_1/m", "share_of_atoms": 0.178, "formation_energy_eV_per_atom": -1.173, "structure_is_from": "the Materials Project"}], "energy_above_that_mixture_meV_per_atom": 57}, "structure": {"cell": {"a": 16.372, "b": 3.656, "c": 7.651, "beta": 106.96}, "sites": [["Hf", "4i", 0.3372, 0, 0.6728], ["V", "2a", 0, 0, 0], ["Se", "4i", 0.1631, 0, 0.0789], ["Se", "4i", 0.1654, 0, 0.5816], ["Se", "4i", 0.5041, 0, 0.7697]], "relaxed_in": "r²SCAN+rVV10", "before_relaxation": {"source": "a calculated one from the Alexandria database", "space_group": "C2/m", "cell": {"a": 17.46, "b": 3.65, "c": 8.153, "beta": 111.81}, "sites": [["Hf", "4i", 0.337, 0, 0.6732], ["V", "2a", 0, 0, 0], ["Se", "4i", 0.1572, 0, 0.0862], ["Se", "4i", 0.1706, 0, 0.5726], ["Se", "4i", 0.4995, 0, 0.7793]]}}, "notes_on_the_results": {"notes": ["Another state ties with parallel spins, which are shown by convention.", "Through its 6 Se, Hf shares edges with 4 Hf and 2 V. Through its 6 Se, V shares edges with 4 Hf and 2 V.", "The strongest bonds, judged by their lengths, form layers, and the shortest contact between those is Se–Se at 3.82 Å.", "The magnetic order is undecided, since the lowest states are too close to rank with confidence."]}, "run_times": {"relaxation_and_ground_state": ["The learned potential PET-OMat, first guess at the structure, which DFT may not use (9 atoms): 7 s on 4 vCPUs (AMD EPYC).", "r²SCAN+rVV10 single point, 2 runs (9 atoms): 19 s (160 k-points, light settings) and 32 s (60 k-points, spin-polarised) on 4 vCPUs (Intel Xeon).", "r²SCAN+rVV10 single point, 17 runs (spin-polarised, light settings): from 15 s (9 atoms, 192 k-points) to 3.6 min (36 atoms, 60 k-points) on 16 vCPUs, summing to 17 min.", "r²SCAN+rVV10 relaxation, 11 runs (spin-polarised): from 22 s (9 atoms, 450 k-points, 3 steps) to 2.8 min (18 atoms, 320 k-points, 4 steps) on 16 vCPUs, summing to 16 min.", "r²SCAN+rVV10 single point with band energies (9 atoms, 640 k-points, bands at 282 k-points, spin-polarised): 74 s on 16 vCPUs (Intel Xeon).", "r²SCAN+rVV10 single point with density of states (9 atoms, 96 k-points, 768-point k-mesh for the density of states, spin-polarised): 29 s on 16 vCPUs (Intel Xeon).", "r²SCAN+rVV10+SOC single point with density of states (9 atoms, 96 k-points, 768-point k-mesh for the density of states): 1.7 min on 16 vCPUs (Intel Xeon).", "Together these used 9.6 vCPU-hours."]}}